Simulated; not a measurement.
{"formula": "Na3Sr3SbP2", "space_group": "P-62m", "property": "spin–orbit splittings at the band edges", "method": {"name": "r²SCAN with spin–orbit coupling", "program": "dft", "known_error": "In our tests on 11 semiconductors with no atom heavier than tellurium, r²SCAN's split-off energies were typically 5% under the measured ones (in Carrier and Wei, arXiv:cond-mat/0403409), while its gaps are usually too narrow, and its spin splittings have had only one test against measurement (Sakano et al., arXiv:1205.3005)."}, "notes": ["The bands, and so the gap, were made self-consistent with spin–orbit coupling, with no atom moved.", "The remaining notes are on the crystal's structure and ground state.", "The gap in r²SCAN+rVV10 is typically 20 to 30% too narrow, by our tests."], "caution": "Some of these results are doubtful; see the notes after them.", "values": {"r²SCAN_gap_without_the_coupling_eV": 1.38, "r²SCAN_gap_with_the_coupling_eV": 1.34, "valence_top_at": "Γ", "conduction_bottom_at": "Γ", "valence_spin_splitting_meV": 0, "valence_spin_splitting_coefficient_α_eV_Å": "under 0.05", "conduction_spin_splitting_meV": 0, "conduction_spin_splitting_coefficient_α_eV_Å": "under 0.05"}, "structure": {"cell": {"a": 7.796, "c": 4.607}, "sites": [["Na", "3f", 0.2542, 0, 0], ["Sr", "3g", 0.5678, 0, 0.5], ["Sb", "1b", 0, 0, 0.5], ["P", "2c", "1/3", "2/3", 0]], "relaxed_in": "r²SCAN+rVV10", "starting_structure": "a calculated one from the Open Quantum Materials Database"}, "ground_state": {"method": "r²SCAN+rVV10", "program": "dft", "energy_above_hull_meV_per_atom": 20, "magnetic_order": "none"}, "notes_on_the_results": {"notes": ["Without the coupling, the valence edge at Γ has three levels within 301 meV. With it, the second pair of levels there lies 287 meV lower than the first, and the third 435 meV lower. The closest fit to one threefold level has a split-off energy of 204 meV. That doesn't count as a value, since levels so far apart may be unrelated, and fit by chance.", "Without the coupling, the conduction edge isn't a threefold level that lies clear of the other bands, so it gets no split-off energy.", "Spins at the valence edge: the band's two branches lie within 1 meV of each other. Near Γ they have no splitting that is linear in k, or one with a coefficient under 0.05 eV Å.", "Spins at the conduction edge: the band's two branches lie within 1 meV of each other. Near Γ they have no splitting that is linear in k, or one with a coefficient under 0.05 eV Å."]}, "run_times": {"this_property": ["r²SCAN single point, 2 runs (9 atoms): 5 s (45 k-points) and 8 s (200 k-points) on 4 vCPUs (Intel Xeon).", "r²SCAN single point with band energies, 2 runs (9 atoms, 45 k-points): 6 s (bands at 3 k-points) and 12 s (bands at 52 k-points) on 4 vCPUs (Intel Xeon).", "r²SCAN+SOC single point with band energies (9 atoms, 45 k-points, with a search for the band edges over many further k-points): 18 s on 16 vCPUs (Intel Xeon).", "Together these used 6.9 vCPU-minutes."]}}